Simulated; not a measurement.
{"formula": "Tl4CeTe4", "space_group": "C2/m", "property": "band gap", "method": {"name": "HSE06, without phonons or spin–orbit coupling, but for the values that name the coupling", "program": "dft", "known_error": "In our three tests on gaps that end in an empty f level, HSE06 without spin–orbit coupling lay 0 to 1.1 eV above the measured optical gap."}, "notes": ["HSE06's band edges were sought on its k-mesh, at points where the ground state's bands lie at or near their edges, and where its own levels pointed to a narrower gap. So a place that symmetry doesn't fix is usually taken from those bands, and is only rough.", "The change that spin–orbit coupling makes to the gap is from HSE06 made self-consistent with it.", "Coordinates of k are in the reciprocal axes of the conventional cell.", "The remaining notes are on the crystal's structure and ground state.", "r²SCAN leaves the 4f electron of trivalent Ce at the Fermi level, which can make an insulator a metal. A partly filled 4f shell has several states in r²SCAN, and a calculation can end in one that is up to 0.1 eV per atom above the lowest."], "caution": "The crystal's structure or ground state is in some doubt; see the notes after the results.", "values": {"band_gap_eV": 0.86, "gap_type": "indirect", "valence_top_at": "near k = (0.12, 0, −0.33)", "conduction_bottom_at": "near k = (0, 0.44, 0.5)", "least_direct_gap_eV": 1.17, "least_direct_gap_at": "Γ", "band_gap_with_spin_orbit_eV": 0.65, "least_direct_gap_with_spin_orbit_eV": 0.95}, "structure": {"cell": {"a": 14.636, "b": 4.586, "c": 10.932, "beta": 119.53}, "sites": [["Tl", "4i", 0.1862, 0, 0.7519], ["Tl", "4i", 0.4251, 0, 0.5962], ["Ce", "2a", 0, 0, 0], ["Te", "4i", 0.1746, 0, 0.3059], ["Te", "4i", 0.387, 0, 0.064]], "relaxed_in": "r²SCAN+rVV10", "starting_structure": "a calculated one from the Alexandria database"}, "ground_state": {"method": "r²SCAN+rVV10", "program": "dft", "energy_above_hull_meV_per_atom": 47, "band_gap_eV": 0.42, "band_gap_with_spin_orbit_eV": 0.3, "magnetic_order": "none"}, "notes_on_the_results": {"notes": ["The coupling changes the ground state's gap by at most a third, and on average narrows its direct gaps by under a third of the least one, so the bands are taken not to be inverted by it.", "The remaining notes are on the crystal's structure and ground state.", "Its Ce comes out tetravalent, with no moment, which is doubtful in a compound without N, O, F or Cl: in our tests Ce was trivalent in all 30 such compounds that had a gap and a measured structure, though most of their formulas ask for that. So the real crystal, if it exists, may have moments on Ce, and then a narrower gap or none, whatever the method's usual error."]}, "run_times": {"this_property": ["HSE06 single point with band energies, 3 runs (9 atoms): from 1.8 min (16 k-points, bands at 7 k-points) to 5.1 min (54 k-points, bands at 8 k-points) on 16 vCPUs (AMD EPYC), summing to 9.2 min.", "HSE06 single point, 3 runs (9 atoms): from 68 s (30 k-points) to 2.7 min (54 k-points) on 16 vCPUs, summing to 5.0 min.", "HSE06+SOC single point with band energies, 2 runs (9 atoms, 30 k-points): 6.5 min (bands at 5 k-points) and 7.3 min (bands at 3 k-points) on 32 vCPUs (AMD EPYC).", "Together these used 11 vCPU-hours."]}}